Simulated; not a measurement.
{"material": "amorphous SiO₂/largely crystalline HfO₂ with an oxide layer of 75% Ti and 25% Te", "family": "dipole layers between amorphous silica and largely crystalline hafnia", "design": {"dopant": "Ti", "codopant": "Te", "share": 25}, "added_cations_1e14_per_cm2": {"Te": 1.81, "Ti": 5.44}, "method": "Learned potentials made this structure. NEP89 quenched the two films, and PET-MAD relaxed them, and then, with every mass set to 25 u, melted the middle of the stack at 5000 K, held it at 3200 K for 4.5 ps, cooled it to 1400 K in 9 ps and then to 100 K, and relaxed it. r²SCAN at 500 eV (PAW, Γ point, dipole correction) then relaxed it for up to 12 steps, towards 0.12 eV/Å. Atoms tagged 0 stayed where the potentials put them, and those tagged 2 moved as one body. The undoped stacks' and crystalline oxides' values were calculated beforehand in the DFT code, with the same PAW files. A threshold shift is the vacuum step of a blank, which is the same stack with a layer of HfO₂, less this stack's.", "check_against_measurements": "This method missed its check: for six elements, differences between mean shifts were 0.32 V off, where 0.25 was allowed and predicting no change gives 0.44. That supports a large change's direction, and not its size. The other quantities are unchecked. No measured shift was compared for Te. Measured with Ti alone, in other stacks: about +0.25 V for 1 nm of its oxide (Maeng et al., Applied Physics Letters 96, 082905, 2010).", "limits": "There is no silicon channel, gate metal or fixed charge, and the layer was put at the interface by hand. The potentials have no explicit long-range electrostatics. PET-MAD's energies favour large dipoles more than r²SCAN's do, so it probably exaggerates differences between layers. The slab's free faces can set its gap. The melt's height is fixed by an assumed volume for each oxide, which the added thickness mostly repeats.", "note": "This is one small glass. Its step scatters from glass to glass by 0.6 to 1.2 V, depending on the layer, so only the mean of many is a prediction. A state's shares are as the DFT code divides it among the atoms, and another division would give other shares.", "zero_of_the_shifts": "The blank only adds HfO₂ to HfO₂, which should shift nothing, yet its vacuum step lies 0.26 ± 0.05 V from that of the stack with no layer, for an unknown cause. So the zero of these shifts is unsure by about that much, and those from the blank were mostly more negative than the measured ones.", "threshold_shift_of_all_cells_V": {"mean": -0.373, "standard_error": 0.063, "cells": 126, "mean_from_the_stack_with_no_layer": -0.104}, "r2SCAN": {"vacuum_step_hafnia_less_silica_eV": -1.248, "slab_gap_eV": 2.806, "highest_filled_state_shares": {"O": 0.94, "Si": 0.03, "Hf": 0.02, "Ti": 0.0, "Te": 0.0}, "lowest_empty_state_shares": {"O": 0.2, "Si": 0.01, "Hf": 0.01, "Ti": 0.77, "Te": 0.0}, "threshold_shift_V": -0.337, "largest_force_left_eV_per_angstrom": 0.1, "dopants": {"Te": {"effective_coordination_number": 3.53, "oxygen_bond_angstrom": 1.935, "share_of_its_oxygens_on_Si": 0.71, "share_of_its_oxygens_on_Hf": 0.29}, "Ti": {"effective_coordination_number": 4.26, "oxygen_bond_angstrom": 1.868, "share_of_its_oxygens_on_Si": 0.36, "share_of_its_oxygens_on_Hf": 0.5}}, "Si_O_Si_bridges": 40, "oxygens_on_one_Si": 16, "O_O_bonds": 0}, "structure_from_the_learned_potentials": {"cell_angstrom": [10.5, 10.5, 29.0], "elements": "O O Si O O O O Si O O O Si O O O Si O Si Si O O O O O O O Si O Si Si O O O Si O O Si O Si O Si O O O O Si O O Si O Si O O O O Si O O Si O O Si Si O O Si Si O Si Si O O O Hf O Hf O Hf Hf Hf Hf Hf O O O O O Hf O O O O O O O Hf O Hf O Hf O Hf O O Hf O Hf O Hf O O O Hf O O O O Hf O O O O O Hf O Hf Hf O O O Hf O Hf O O O O Hf O Hf O O O O O Ti O O O Ti O O Ti O Ti O O O O O Ti Te Ti O Te O O O", "tags": "011101100111100111110100110110010101000001100110000011000111101100001101111222121222221211121211222122211122121111222122121211211211111122222121111111111111111111111111", "positions_angstrom": [[8.967, 6.445, 8.183], [8.778, 3.514, 15.173], [2.455, 4.22, 12.029], [4.799, 7.036, 9.584], [9.405, 0.626, 8.07], [9.877, 9.917, 13.957], [9.144, 4.786, 10.257], [9.169, 3.607, 6.315], [5.308, 5.463, 5.356], [5.526, 2.686, 13.707], [7.772, 8.85, 12.752], [7.488, 7.484, 11.922], [3.564, 7.713, 11.823], [7.286, 8.563, 7.947], [1.901, 3.538, 7.596], [0.687, 9.425, 13.102], [9.133, 0.192, 10.652], [2.12, 4.417, 8.977], [10.274, 9.508, 10.314], [3.061, 9.205, 9.642], [4.008, 9.13, 7.436], [3.743, 4.629, 9.061], [6.119, 5.39, 7.788], [0.86, 5.498, 8.857], [7.723, 7.647, 10.319], [5.986, 1.544, 11.313], [3.455, 10.267, 8.432], [7.114, 3.901, 11.828], [2.08, 1.425, 12.083], [6.698, 5.622, 6.237], [3.082, 10.198, 5.274], [0.894, 0.009, 9.658], [2.336, 0.606, 7.608], [9.246, 2.812, 13.843], [7.866, 4.524, 5.889], [0.674, 1.808, 11.387], [9.377, 0.523, 6.443], [7.292, 7.122, 5.881], [1.704, 3.716, 5.994], [3.676, 7.601, 5.141], [1.979, 0.696, 6.013], [1.797, 0.089, 12.944], [2.501, 2.811, 12.834], [3.804, 6.419, 7.32], [4.608, 0.813, 8.954], [5.244, 3.352, 15.198], [5.237, 9.54, 10.83], [8.884, 2.026, 5.99], [8.414, 7.812, 8.858], [9.402, 3.874, 7.9], [4.685, 5.792, 8.512], [0.396, 0.261, 5.865], [1.953, 3.873, 10.493], [3.851, 4.988, 12.204], [2.661, 4.949, 5.431], [9.754, 5.168, 8.804], [0.123, 4.007, 5.632], [1.295, 5.237, 12.604], [6.554, 2.516, 12.481], [9.526, 3.862, 12.662], [8.477, 6.236, 12.354], [7.172, 8.71, 6.313], [8.53, 4.738, 11.751], [3.405, 1.064, 11.213], [8.358, 9.813, 5.944], [4.127, 9.036, 5.82], [3.829, 6.07, 5.738], [2.122, 2.226, 5.437], [4.18, 8.307, 10.444], [4.834, 0.621, 10.604], [5.762, 9.239, 5.647], [9.83, 8.526, 9.148], [4.082, 6.734, 19.761], [3.319, 5.104, 16.256], [1.45, 4.519, 15.494], [3.829, 9.35, 22.325], [0.328, 5.469, 23.805], [2.076, 1.514, 23.428], [3.629, 8.302, 18.479], [7.325, 4.106, 22.335], [5.549, 5.352, 19.667], [2.078, 6.766, 23.433], [9.067, 5.516, 21.853], [7.329, 7.914, 23.859], [9.065, 0.265, 21.841], [0.327, 7.912, 23.855], [3.736, 9.548, 20.223], [0.327, 4.103, 22.33], [2.073, 9.636, 18.246], [1.43, 10.212, 15.692], [5.553, 9.045, 18.534], [5.58, 8.236, 22.044], [8.518, 0.692, 15.616], [2.076, 5.515, 21.849], [7.054, 6.602, 19.238], [0.335, 8.464, 18.397], [7.324, 2.661, 23.857], [7.326, 9.352, 22.325], [9.074, 2.99, 22.041], [8.872, 5.326, 19.588], [9.076, 8.236, 22.041], [0.326, 9.351, 22.326], [7.321, 0.219, 23.799], [0.35, 4.548, 20.063], [7.542, 8.378, 18.417], [1.672, 7.318, 19.315], [9.073, 1.515, 23.427], [5.575, 2.989, 22.043], [2.062, 0.518, 19.733], [5.578, 5.518, 21.851], [9.153, 4.043, 18.05], [7.013, 8.221, 16.527], [0.567, 3.089, 18.362], [5.604, 1.498, 18.244], [3.828, 0.216, 23.798], [2.078, 2.986, 22.038], [0.327, 2.659, 23.85], [8.209, 2.464, 16.864], [5.574, 0.266, 21.839], [3.827, 7.91, 23.855], [7.263, 4.256, 20.224], [2.077, 8.236, 22.041], [6.308, 10.218, 14.568], [5.578, 6.765, 23.437], [7.417, 9.767, 20.138], [4.073, 2.745, 18.31], [5.575, 1.512, 23.428], [6.029, 6.828, 12.175], [3.846, 4.149, 20.213], [0.319, 0.218, 23.798], [5.456, 0.215, 19.724], [9.171, 9.688, 18.201], [2.31, 5.551, 19.762], [0.22, 8.79, 11.674], [10.316, 1.935, 16.894], [0.312, 9.635, 20.202], [7.324, 5.469, 23.815], [9.076, 6.766, 23.437], [3.824, 2.658, 23.857], [3.827, 4.102, 22.332], [2.074, 0.263, 21.845], [4.895, 4.627, 17.929], [3.827, 5.468, 23.807], [0.832, 7.769, 16.546], [3.921, 2.964, 16.139], [10.466, 0.73, 15.46], [7.96, 1.781, 13.152], [4.997, 7.706, 14.409], [3.912, 9.207, 16.393], [5.553, 8.842, 15.597], [9.368, 7.114, 18.77], [3.329, 6.886, 17.113], [4.442, 6.592, 12.986], [2.154, 4.436, 18.068], [2.202, 8.516, 15.67], [4.882, 4.923, 14.932], [1.411, 8.261, 13.925], [6.477, 2.981, 16.153], [0.065, 1.933, 14.102], [8.259, 1.583, 18.815], [9.154, 0.407, 19.741], [10.187, 1.526, 9.696], [7.924, 10.347, 13.9], [2.746, 6.484, 14.644], [0.91, 5.92, 14.338], [2.222, 1.894, 18.184], [3.848, 1.51, 20.019], [0.25, 1.648, 19.783]]}, "structure_after_r2SCAN": {"cell_angstrom": [10.5, 10.5, 29.0], "elements": "O O Si O O O O Si O O O Si O O O Si O Si Si O O O O O O O Si O Si Si O O O Si O O Si O Si O Si O O O O Si O O Si O Si O O O O Si O O Si O O Si Si O O Si Si O Si Si O O O Hf O Hf O Hf Hf Hf Hf Hf O O O O O Hf O O O O O O O Hf O Hf O Hf O Hf O O Hf O Hf O Hf O O O Hf O O O O Hf O O O O O Hf O Hf Hf O O O Hf O Hf O O O O Hf O Hf O O O O O Ti O O O Ti O O Ti O Ti O O O O O Ti Te Ti O Te O O O", "tags": "011101100111100111110100110110010101000001100110000011000111101100001101111222121222221211121211222122211122121111222122121211211211111122222121111111111111111111111111", "positions_angstrom": [[8.967, 6.445, 8.183], [8.813, 3.248, 15.23], [2.463, 4.131, 11.992], [4.804, 7.038, 9.564], [9.405, 0.626, 8.07], [9.961, 9.716, 13.87], [9.177, 4.732, 10.267], [9.169, 3.607, 6.315], [5.308, 5.463, 5.356], [5.535, 2.352, 13.603], [7.782, 8.696, 12.729], [7.497, 7.346, 11.888], [3.589, 7.685, 11.818], [7.286, 8.563, 7.947], [1.901, 3.538, 7.596], [0.786, 9.268, 13.013], [9.187, 0.117, 10.674], [2.115, 4.41, 8.971], [10.33, 9.458, 10.272], [3.074, 9.199, 9.646], [4.008, 9.13, 7.436], [3.733, 4.64, 9.063], [6.119, 5.39, 7.788], [0.86, 5.498, 8.857], [7.765, 7.594, 10.311], [6.108, 1.443, 11.197], [3.455, 10.267, 8.432], [7.171, 3.76, 11.84], [2.124, 1.348, 12.068], [6.698, 5.622, 6.237], [3.082, 10.198, 5.274], [0.912, -0.012, 9.608], [2.336, 0.606, 7.608], [9.27, 2.66, 13.844], [7.866, 4.524, 5.889], [0.731, 1.735, 11.35], [9.377, 0.523, 6.443], [7.292, 7.122, 5.881], [1.704, 3.716, 5.994], [3.676, 7.601, 5.141], [1.979, 0.696, 6.013], [1.845, -0.016, 12.894], [2.507, 2.739, 12.828], [3.804, 6.419, 7.32], [4.608, 0.813, 8.954], [5.301, 2.912, 15.144], [5.274, 9.491, 10.804], [8.884, 2.026, 5.99], [8.414, 7.812, 8.858], [9.402, 3.874, 7.9], [4.685, 5.792, 8.512], [0.396, 0.261, 5.865], [1.954, 3.8, 10.459], [3.882, 4.875, 12.138], [2.661, 4.949, 5.431], [9.754, 5.168, 8.804], [0.123, 4.007, 5.632], [1.335, 5.168, 12.568], [6.63, 2.342, 12.432], [9.549, 3.765, 12.711], [8.479, 6.122, 12.366], [7.172, 8.71, 6.313], [8.57, 4.629, 11.764], [3.484, 1.024, 11.239], [8.358, 9.813, 5.944], [4.127, 9.036, 5.82], [3.829, 6.07, 5.738], [2.122, 2.226, 5.437], [4.196, 8.291, 10.433], [4.883, 0.572, 10.577], [5.762, 9.239, 5.647], [9.832, 8.528, 9.089], [4.23, 6.226, 19.766], [3.372, 4.651, 16.16], [1.47, 4.297, 15.383], [3.971, 8.805, 22.242], [0.47, 4.924, 23.722], [2.218, 0.968, 23.346], [3.763, 7.764, 18.42], [7.466, 3.561, 22.252], [5.697, 4.846, 19.602], [2.219, 6.22, 23.35], [9.209, 4.971, 21.77], [7.471, 7.369, 23.777], [9.207, -0.28, 21.759], [0.469, 7.366, 23.773], [3.887, 9.018, 20.135], [0.469, 3.558, 22.248], [2.223, 9.143, 18.131], [1.557, 10.08, 15.639], [5.689, 8.549, 18.374], [5.722, 7.69, 21.961], [8.616, 0.386, 15.576], [2.218, 4.97, 21.767], [7.201, 6.11, 19.172], [0.474, 7.97, 18.322], [7.466, 2.116, 23.775], [7.468, 8.807, 22.242], [9.215, 2.444, 21.958], [8.997, 4.863, 19.548], [9.218, 7.69, 21.958], [0.468, 8.806, 22.244], [7.463, -0.326, 23.716], [0.493, 4.041, 20.004], [7.701, 7.875, 18.334], [1.812, 6.808, 19.208], [9.214, 0.97, 23.344], [5.717, 2.444, 21.961], [2.202, -0.002, 19.655], [5.72, 4.973, 21.769], [9.251, 3.593, 18.036], [7.255, 7.78, 16.422], [0.679, 2.61, 18.362], [5.748, 0.987, 18.159], [3.97, -0.329, 23.715], [2.22, 2.441, 21.956], [0.469, 2.114, 23.768], [8.26, 2.092, 16.863], [5.716, -0.279, 21.757], [3.969, 7.365, 23.773], [7.409, 3.754, 20.154], [2.219, 7.691, 21.958], [6.387, 9.903, 14.648], [5.72, 6.22, 23.355], [7.546, 9.222, 20.049], [4.199, 2.235, 18.238], [5.717, 0.967, 23.345], [6.031, 6.684, 12.012], [3.975, 3.621, 20.128], [0.461, -0.327, 23.715], [5.6, -0.311, 19.63], [9.316, 9.206, 18.126], [2.477, 5.048, 19.676], [0.328, 8.669, 11.573], [10.38, 1.594, 16.836], [0.46, 9.1, 20.113], [7.466, 4.924, 23.732], [9.218, 6.221, 23.354], [3.966, 2.113, 23.775], [3.969, 3.557, 22.249], [2.216, -0.282, 21.762], [5.126, 4.03, 17.906], [3.969, 4.923, 23.724], [1.018, 7.435, 16.42], [3.972, 2.5, 16.064], [10.544, 0.524, 15.345], [8.018, 1.613, 13.14], [5.274, 7.311, 14.365], [4.011, 8.674, 16.302], [5.747, 8.421, 15.604], [9.509, 6.621, 18.647], [3.629, 6.235, 17.218], [4.462, 6.476, 12.882], [2.263, 3.933, 17.981], [2.273, 8.429, 15.588], [4.982, 4.492, 14.955], [1.554, 8.122, 13.835], [6.54, 2.431, 16.028], [0.096, 1.774, 14.042], [8.385, 1.091, 18.779], [9.29, -0.104, 19.672], [10.182, 1.475, 9.708], [7.966, 10.138, 13.899], [2.871, 6.261, 14.622], [1.017, 5.793, 14.34], [2.314, 1.406, 18.152], [3.992, 0.972, 19.929], [0.373, 1.116, 19.734]]}, "run_times": ["melt and quench of 2 cells with the learned potential PET-MAD, 64 runs (168 atoms): 2,744 to 5,994 s each on 4 vCPUs (AMD EPYC, Intel Xeon).", "r²SCAN relaxation, 128 runs (168 atoms): 97 to 1,153 s each on 16 vCPUs (AMD EPYC, Intel Xeon).", "HSE06 single point, 4 runs (168 atoms): 422 to 689 s each on 16 vCPUs (AMD EPYC, Intel Xeon)."]}